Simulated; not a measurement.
{"formula": "Au5GaSb", "space_group": "P4/mmm", "property": "optical response and colour of a metal", "method": {"name": "r²SCAN", "program": "dft", "known_error": "In our tests on 21 metals, its reflectance near 633 nm missed the measured one by 4 percentage points in the median, but by 19 to 28 in copper, TiN and AuAl₂, and in an earlier test by 38 in VN."}, "notes": ["The spectrum is that of independent particles, without local fields or spin–orbit coupling. The free electrons' damping isn't calculated, but taken as 0.1 eV. The transitions between bands are smeared by 0.1 eV, and their lifetimes, which would smooth peaks and dips, are left out.", "A reflectance is a flat surface's at normal incidence, and the colour is that of its mirror reflection in daylight. They and ε are means over polarisations. The film is free-standing and has that mean ε, and the sunlight is AM1.5G. The sphere is far smaller than the wavelength, and a value for a range is a mean over photon energy.", "r²SCAN puts the filled d bands of Au too high, so any transitions from them begin too low, in a true metal by some tenths of an eV.", "The lowest plasmon is taken as the first energy at which ε₁ rises through zero with an ε₂ under 2, or under 5 if that zero is sharp."], "values": {"unscreened_plasma_energy_of_free_electrons_eV": 6.17, "least_unscreened_plasma_energy_over_polarisations_eV": 5.58, "polarisation_of_plasmon_and_onset": "across c", "lowest_plasmon_eV": null, "interband_onset_eV": null, "reflectance_percent": {"450 nm": 65, "550 nm": 73, "633 nm": 76, "650 nm": 77}, "permittivity_at_633_nm": {"ε1": -19, "ε2": 15}, "interband_ε2": {"0.5 eV": 100, "0.75 eV": 78, "1 eV": 66, "1.25 eV": 37, "1.5 eV": 27, "2 eV": 14, "3 eV": 7.6, "5 eV": 5.3}, "plasmonic_quality_−ε1/ε2_at_633_nm": 1.2, "colour_CIELAB": {"L*": 88, "a*": 0, "b*": 6, "C*": 6}, "sunlight_absorbed_by_an_opaque_piece_percent": 24, "daylight_through_a_10_nm_film_percent": 27, "width_of_hyperbolic_range_eV": 0.0, "absorption_of_a_small_sphere_in_water_um2_per_um3": {"400 to 700 nm": 19, "700 to 1350 nm": 2.3}, "mean_interband_ε2_from_800_to_2500_nm": 59}, "structure": {"cell": {"a": 4.084, "c": 8.215}, "sites": [["Au", "1a", 0, 0, 0], ["Au", "4i", 0, 0.5, 0.2503], ["Ga", "1c", 0.5, 0.5, 0], ["Sb", "1b", 0, 0, 0.5]], "relaxed_in": "r²SCAN", "starting_structure": "a calculated one from the Alexandria database"}, "ground_state": {"method": "r²SCAN", "program": "dft", "energy_above_hull_meV_per_atom": 109, "magnetic_order": "none"}, "notes_on_the_results": {"notes": ["The free electrons' plasma energy is 6.17 eV (6.4 across c and 5.6 along c). The plasmon is given for light polarised across c, where the crystal conducts best. That polarisation's ε₁ first rises through zero at 9.71 eV, but with an ε₂ of 2.2 that is too damped to count as a plasmon. With such a loss a zero counts only if its width is under a fifth of its energy, and this one's width is 7.51 eV. That polarisation has no plasmon up to 22 eV.", "For light polarised across c, the ε₂ of the transitions between bands is already over 1 at 0.3 eV, the lowest energy that is looked at, so no onset is given.", "At 633 nm, depending on the polarisation, it reflects 74% across c and 81% along c, a contrast of 6 points by the unrounded values.", "The absorption of a small sphere of it in water has no strong, clear peak between 0.5 and 5 eV, but rises to 99 μm² per μm³ by 5 eV. The sphere's plasmon needs ε₁ near −3.5 and a small ε₂."]}, "run_times": {"this_property": ["r²SCAN single point with independent-particle optics (7 atoms, 432 k-points, 104 bands, k·p interpolation between the k-points): 47 s on 4 vCPUs (AMD EPYC)."]}}